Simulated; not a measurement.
{"formula": "Mg4Pd2Zn", "space_group": "P4/mmm", "property": "optical response and colour of a metal", "method": {"name": "r²SCAN", "program": "dft", "known_error": "In our tests on 21 metals, its reflectance near 633 nm missed the measured one by 4 percentage points in the median, but by 19 to 28 in copper, TiN and AuAl₂, and in an earlier test by 38 in VN."}, "notes": ["The spectrum is that of independent particles, without local fields or spin–orbit coupling. The free electrons' damping isn't calculated, but taken as 0.1 eV. The transitions between bands are smeared by 0.1 eV, and their lifetimes, which would smooth peaks and dips, are left out.", "A reflectance is a flat surface's at normal incidence, and the colour is that of its mirror reflection in daylight. They and ε are means over polarisations. The film is free-standing and has that mean ε, and the sunlight is AM1.5G. The sphere is far smaller than the wavelength, and a value for a range is a mean over photon energy.", "The lowest plasmon is taken as the first energy at which ε₁ rises through zero with an ε₂ under 2, or under 5 if that zero is sharp. The strongest peak of energy loss can lie far higher. Over 8 eV ε₁ often grazes zero, so the plasmon can be many eV wide, and another zero could have counted. Its energy hasn't been tested against measurement."], "structure": {"cell": {"a": 4.517, "c": 6.217}, "sites": [["Mg", "4i", 0, 0.5, 0.2412], ["Pd", "1a", 0, 0, 0], ["Pd", "1d", 0.5, 0.5, 0.5], ["Zn", "1b", 0, 0, 0.5]], "relaxed_in": "r²SCAN", "starting_structure": "a calculated one from the Alexandria database"}, "values": {"unscreened_plasma_energy_of_free_electrons_eV": 6.96, "least_unscreened_plasma_energy_over_polarisations_eV": 6.65, "polarisation_of_plasmon_and_onset": "none, as they are those of the mean ε", "lowest_plasmon_eV": 11.06, "interband_onset_eV": null, "reflectance_percent": {"450 nm": 74, "550 nm": 77, "633 nm": 80, "650 nm": 81}, "permittivity_at_633_nm": {"ε1": -17, "ε2": 9.9}, "interband_ε2": {"0.5 eV": 57, "0.75 eV": 48, "1 eV": 38, "1.25 eV": 24, "1.5 eV": 15, "2 eV": 9.1, "3 eV": 4.6, "5 eV": 3.0}, "plasmonic_quality_−ε1/ε2_at_633_nm": 1.8, "colour_CIELAB": {"L*": 91, "a*": 0, "b*": 3, "C*": 3}, "sunlight_absorbed_by_an_opaque_piece_percent": 19, "daylight_through_a_10_nm_film_percent": 34, "width_of_hyperbolic_range_eV": 0.0, "absorption_of_a_small_sphere_in_water_um2_per_um3": {"400 to 700 nm": 21, "700 to 1350 nm": 2.1}, "mean_interband_ε2_from_800_to_2500_nm": 36}, "ground_state": {"method": "r²SCAN", "program": "dft", "energy_above_hull_meV_per_atom": 92, "magnetic_order": "none"}, "notes_on_the_results": {"notes": ["The free electrons' plasma energy is 6.96 eV (7.1 across c and 6.6 along c). With the transitions between bands, the lowest plasmon lies at 11.06 eV, where the mean ε₁ rises through zero and ε₂, with the free electrons' part, is 1.1.", "The mean ε₂ of the transitions between bands is already over 1 at 0.3 eV, the lowest energy that is looked at, so no onset is given. A clear window, in which it stays under 1 just above the plasmon, is looked for only where the plasmon lies under 5 eV.", "The absorption of a small sphere of it in water has no strong, clear peak between 0.5 and 5 eV, but rises to 165 μm² per μm³ by 5 eV. The sphere's plasmon needs ε₁ near −3.5 and a small ε₂."]}, "run_times": {"this_property": ["r²SCAN single point with independent-particle optics (7 atoms, 490 k-points, 245-point k-mesh for the optics, 94 bands, k·p interpolation between the k-points): 68 s on 4 vCPUs (Intel Xeon)."]}}